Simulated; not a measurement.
{"formula": "Mg2NbRh3", "space_group": "P-3m1", "property": "surface energy and work function", "of": {"face": "(1 0 -1 2)", "termination": "Mg2NbRh3, with Mg2NbRh3 at 2.20 Å beneath it as cut"}, "method": {"name": "r²SCAN on a slab", "program": "dft", "known_error": "In our r²SCAN tests, work functions were 0.2 eV too low on average and up to 0.7 (37 faces of 16 crystals), and five elements' mean surface energies within 21% of measurement; compounds' are untested."}, "notes": ["The surface stress is rough: in our test on one face of a metal, it went from 0.8 to 1.9 N/m with the mesh and the thickness.", "The cut breaks 19.5 Mg–Rh (2.67 to 2.75 Å), 14.6 Rh–Rh (3.03 to 3.15 Å), 9.7 Mg–Nb (3.15 Å), 9.7 Nb–Rh (2.67 to 2.70 Å) and 4.9 Mg–Mg (3.03 Å) bonds per nm², for the two new faces together.", "The slab is bare and stoichiometric. A learned potential (PET-OMat) chose its cut and starting positions, from which r²SCAN relaxed it. A reconstruction may have been missed, and no other thickness was tried."], "structure": {"cell": {"a": 4.4, "c": 5.39}, "sites": [["Mg", "2d", "1/3", "2/3", 0.3465], ["Nb", "1a", 0, 0, 0], ["Rh", "1b", 0, 0, 0.5], ["Rh", "2d", "1/3", "2/3", 0.8468]], "relaxed_in": "r²SCAN", "starting_structure": "a guess, made by putting other elements into another crystal's structure, and relaxing or resizing it with learned potentials", "slab": {"atoms": 30, "thickness_A": 11.0, "surface_cell": {"a": 4.4, "b": 9.34, "gamma": 90.0}}}, "values": {"surface_energy_J_per_m2": 1.89, "work_function_eV": 4.46, "tensile_surface_stress_averaged_over_directions_N_per_m": 1.9, "outer_atoms_move_out_from_slab_middle_A": {"Rh": {"least": -0.18, "greatest": -0.06}, "Mg": 0.26, "Nb": -0.17}}, "ground_state": {"method": "r²SCAN", "program": "dft", "energy_above_hull_meV_per_atom": 0, "magnetic_order": "none"}, "run_times": {"this_property": ["The learned potential PET-OMat, first guess at the structure, which DFT may not use (6 atoms): 10 s on 4 vCPUs (AMD EPYC).", "The learned potential PET-OMat, screening and relaxations of candidate slabs, 3 runs (at most 112 atoms): from 27 s (1 face) to 90 s (14 faces) on 16 vCPUs, summing to 2.4 min.", "r²SCAN relaxation in a fixed cell, 4 runs (cell with vacuum): from 26 s (30 atoms, 36 k-points, 5 steps) to 29 s (18 atoms, 81 k-points, 6 steps) on 16 vCPUs, summing to 1.9 min.", "r²SCAN single point, 5 runs: from 12 s (18 atoms, 169 k-points, cell with vacuum) to 1.9 min (36 atoms, 104 k-points, cell with vacuum) on 16 vCPUs, summing to 3.4 min.", "r²SCAN single point, 3 runs (6 atoms): from 22 s (13×13×13 k-mesh) to 1.9 min (2,574 k-points) on 4 vCPUs (Intel Xeon), summing to 3.8 min.", "Together these used 2.3 vCPU-hours.", "These runs were for 4 cuts of its faces together."]}}